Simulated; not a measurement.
{"formula": "Tl2PbV3F12", "space_group": "C2/m", "property": "magnetic ground state among collinear orders", "method": {"name": "r²SCAN+U (U = 1 eV on V)", "program": "dft", "known_error": "On oxides and halides with a U in our tests, it told rightly whether a magnet has a net moment or is an antiferromagnet in 158 of 184, missed measured ordered moments by 0.3 μB on average, and gave an order to 10 of 11 that really have none. Its competing phases and elements may have used any of our builds. Put on one zero, their energies agreed within 0.13 meV per atom in nine of ten, but about one magnetic run in fifty ended in another state."}, "notes": ["The moments are spins alone, and a site's is that within a sphere whose radius is about 0.4 of its atom's shortest bond.", "A label such as V2 counts that element's sites, in the structure's order.", "The values with spin–orbit coupling rest on a further run, with no atom moved and the spins started along c. All the others leave it out.", "The polarisation is averaged over about 0.1 eV.", "With a U, an order of the d orbitals can distort a crystal far more than it really does."], "caution": "Some of these results are doubtful; see the notes after them.", "values": {"magnetic_order": "ferrimagnetic", "kind_of_order_is_decided_in_this_method": false, "net_moment_μB_per_formula_unit": 2.99, "magnetisation_T": 0.12, "site_moments_μB": {"V2": 1.89, "V1": -1.49}, "spin_polarisation_at_fermi_level_percent": 23, "whole_band_gap_of_the_insulating_spin_eV": 1.78, "with_spin_orbit": {"sizes_of_spin_moments_μB": {"V": {"from": 1.49, "to": 1.89}}, "net_spin_moment_μB_per_formula_unit": 2.99}, "without_it_on_the_same_k_points": {"sizes_of_spin_moments_μB": {"V": {"from": 1.49, "to": 1.89}}, "net_spin_moment_μB_per_formula_unit": 2.99}, "list_of_orders_from_another_structure_or_filling": [{"order": "parallel spins", "energy_meV_per_magnetic_atom": 0}, {"order": "spins opposed in none of the V–V pairs at 3.78 Å and all at 6.13 Å", "energy_meV_per_magnetic_atom": 0.3}, {"order": "spins opposed in 1/3 of the V–V pairs at 3.78 Å and 1/3 at 6.13 Å", "energy_meV_per_magnetic_atom": 9.3}, {"order": "spins opposed in 1/3 of the V–V pairs at 3.78 Å and 1/6 at 6.13 Å", "energy_meV_per_magnetic_atom": 9.4}, {"order": "the ground state's order (spins opposed in 2/3 of the V–V pairs at 3.78 Å and 2/3 at 6.13 Å)", "energy_meV_per_magnetic_atom": 22}]}, "structure": {"cell": {"a": 12.85, "b": 7.484, "c": 7.036, "beta": 122.89}, "sites": [["Tl", "4i", 0.3562, 0, 0.1294], ["Pb", "2a", 0, 0, 0], ["V", "2c", 0, 0, 0.5], ["V", "4f", 0.25, 0.25, 0.5], ["F", "4i", 0.1328, 0, 0.8052], ["F", "4i", 0.3065, 0, 0.5591], ["F", "8j", 0.0754, 0.1808, 0.4097], ["F", "8j", 0.1828, 0.213, 0.1727]], "relaxed_in": "r²SCAN+U (U = 1 eV on V)", "starting_structure": "a calculated one from the Alexandria database"}, "ground_state": {"method": "r²SCAN+U", "program": "dft", "energy_above_hull_meV_per_atom": 7}, "notes_on_the_results": {"notes": ["By their coarse meshes of k-points, the list's energies can be several meV off.", "The runs in the list of orders had another structure, spin state or filling of the orbitals than the ground state, so their energies don't measure the coupling of its spins.", "The crystal's relaxation moved far from the starting structure.", "The crystal's relaxation began in space group R-3m with 18 atoms in the primitive cell, and didn't keep that symmetry.", "The magnetic order is undecided, since the lowest states are too close to rank with confidence. One of them has opposed spins and no net moment, and the values are for another. Spins are opposed in all of the V1–V2 pairs at 3.72 Å and in none of the V2–V2 pairs at 3.74 Å. The pairs that F bridges at over 140° are V–F–V at 3.74 Å (144°), all parallel.", "No state is clearly lower than this one, of those found from nine collinear starts. The list's distances and energies, per V, are from rougher runs with fewer k-points, on the structure to which parallel spins first relaxed. With the two compared states relaxed and with the full k-points, this state lies 0.9 meV per V below parallel spins. The list leaves out further states, from +22 up.", "This order ends lower than in the list, after a relaxation that strains the crystal by up to 5.3% and shifts atoms by up to 0.64 Å.", "Parallel spins gain 22 meV per V by a distortion that changes the crystal's symmetry, to which an opposed order led, and the comparison allows for that.", "The electrons with a U may settle in several states, and this is the lowest that a search found in this cell. The orbitals with a U have less symmetry than the starting structure, and the atoms were free to follow.", "The ground state's Fermi level lies about 0.3 eV above a gap of about 0.5 eV, with 1 electron between them for every 18 atoms, and about 0.4 eV below a gap of about 1.0 eV, with 2 holes between them for every 18 atoms. It is a half-metal, with its gap in the minority spin. The polarisation's average reaches an edge of that gap, so the polarisation isn't a half-metal's 100% in the other spin, and the crystal may only be near one.", "The crystal comes out as a metal with its U, which suits insulators: a U favours moments, and an order of charges or orbitals that would open a gap can be missed."]}}